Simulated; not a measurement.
{"formula": "PdGeTe", "space_group": "F-43m", "property": "relaxed structure and formation energy", "method": {"name": "r²SCAN", "program": "dft", "known_error": "On compounds other than oxides and halides in our tests, it missed measured formation enthalpies by 0.06 eV per atom and volumes by 1.6% on average. Its competing phases and elements may have used any of our builds. Put on one zero, their energies agreed within 0.13 meV per atom in nine of ten, but about one magnetic run in fifty ended in another state."}, "notes": ["A learned potential took the relaxation's first steps, and DFT finished it. No distortion of lower symmetry was looked for, except any that an order of spins or orbitals brings, so the crystal may be unstable against one.", "The values with spin–orbit coupling rest on a further run, with no atom moved. All the others leave it out.", "The hull is built from a list of measured and predicted phases of these elements, in the same method. Most of those were relaxed by a learned potential and then loosely by DFT, which in a few left the potential's cell as it was.", "In our tests the cohesive energies of 22 transition metals missed by 0.4 eV per atom on average, and a compound carries its elements' errors in proportion.", "The states at the Fermi level are averaged over about 0.1 eV."], "structure": {"cell": {"a": 6.424}, "sites": [["Pd", "4a", 0, 0, 0], ["Ge", "4c", 0.25, 0.25, 0.25], ["Te", "4d", 0.75, 0.75, 0.75]], "relaxed_in": "r²SCAN", "before_relaxation": {"source": "a calculated one from the Alexandria database", "space_group": "F-43m", "cell": {"a": 6.456}, "sites": [["Pd", "4a", 0, 0, 0], ["Ge", "4c", 0.25, 0.25, 0.25], ["Te", "4d", 0.75, 0.75, 0.75]]}}, "values": {"formation_energy_eV_per_atom": -0.158, "energy_above_hull_meV_per_atom": 175, "cohesive_energy_eV_per_atom": 3.57, "band_gap_eV": 0.0, "states_at_fermi_level_per_eV_per_atom": 0.13, "unenhanced_sommerfeld_coefficient_mJ_per_K2_per_mol_of_atoms": 0.31, "density_g_per_cm3": 7.68, "volume_Å3_per_atom": 22.09, "magnetic_order": "none", "formation_energy_with_spin_orbit_eV_per_atom": -0.15, "band_gap_with_spin_orbit_eV": 0.0, "states_at_fermi_level_with_spin_orbit_per_eV_per_atom": 0.13, "dimensions_of_bonding": 3, "is_polar": false, "nearest_neighbours_Å": {"Pd–Ge": 2.78, "Pd–Te": 2.78}, "neighbours": {"Pd": "4 Ge at 2.78 Å and 4 Te at 2.78 Å [PdTe₄ tetrahedron]", "Ge": "4 Pd at 2.78 Å and 6 Te at 3.21 Å", "Te": "4 Pd at 2.78 Å and 6 Ge at 3.21 Å [TePd₄ tetrahedron]"}, "lowest_mixture_of_other_formulas": [{"formula": "PdGe", "space_group": "Pnma", "share_of_atoms": 0.444, "formation_energy_eV_per_atom": -0.418, "structure_is_from": "the Materials Project"}, {"formula": "PdTe2", "space_group": "P-3m1", "share_of_atoms": 0.333, "formation_energy_eV_per_atom": -0.334, "structure_is_from": "the Materials Project"}, {"formula": "GeTe", "space_group": "R-3m", "share_of_atoms": 0.222, "formation_energy_eV_per_atom": -0.066, "structure_is_from": "Alexandria"}], "energy_above_that_mixture_meV_per_atom": 154}, "notes_on_the_results": {"notes": ["Through its 4 Te, Pd shares faces with 4 Ge, and corners with 12 Pd (Pd–Te–Pd 109°) and 12 Ge. Through its 6 Te, Ge shares faces with 4 Pd, edges with 12 Ge, and corners with 12 Pd and 6 Ge (Ge–Te–Ge 180°).", "The formation energy is relative to fcc Pd (ferromagnetic in r²SCAN, unlike the real metal; the moments lower that metal by about 10 meV per Pd atom), diamond Ge and trigonal Te.", "The crystal lies 175 meV per atom above another structure of this formula, one built by analogy in space group Pbca. That structure has a formation energy of −0.333 eV per atom and 21.5 Å³ per atom, and is listed with 24 atoms in its primitive cell. On its own mesh of k-points, that structure's gap is zero in r²SCAN.", "No lower state came from starting with parallel spins.", "Its electrons could fill whole bands, but these overlap the next by at least 0.78 eV."]}, "run_times": {"relaxation_and_ground_state": ["The learned potential PET-MAD, first guess at the structure, which DFT may not use (3 atoms): 14 s on 4 vCPUs (AMD EPYC).", "r²SCAN single point, 4 runs (3 atoms): from 6 s (5×5×5 k-mesh, spin-polarised) to 10 s (8×8×8 k-mesh, spin-polarised, light settings) on 4 vCPUs (Intel Xeon), summing to 32 s.", "r²SCAN relaxation, 2 runs (3 atoms, 4 steps): 9 s (8×8×8 k-mesh) and 22 s (15×15×15 k-mesh) on 4 vCPUs (Intel Xeon).", "r²SCAN single point with band energies (3 atoms, 9×9×9 k-mesh, bands at 132 k-points): 12 s on 4 vCPUs (Intel Xeon).", "r²SCAN single point with density of states (3 atoms, 13×13×13 k-mesh): 15 s on 4 vCPUs (Intel Xeon).", "r²SCAN+SOC single point with density of states (3 atoms, 13×13×13 k-mesh): 10 s on 16 vCPUs (Intel Xeon).", "Together these used 9.6 vCPU-minutes."]}}